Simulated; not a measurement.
{"formula": "PdPtAl3", "space_group": "P3m1", "property": "optical response and colour of a metal", "method": {"name": "r²SCAN", "program": "dft", "known_error": "In our tests on 21 metals, its reflectance near 633 nm missed the measured one by 4 percentage points in the median, but by 19 to 28 in copper, TiN and AuAl₂, and in an earlier test by 38 in VN."}, "notes": ["The spectrum is that of independent particles, without local fields or spin–orbit coupling. The free electrons' damping isn't calculated, but taken as 0.1 eV. The transitions between bands are smeared by 0.1 eV, and their lifetimes, which would smooth peaks and dips, are left out.", "A reflectance is a flat surface's at normal incidence, and the colour is that of its mirror reflection in daylight. They and ε are means over polarisations. The film is free-standing and has that mean ε, and the sunlight is AM1.5G. The sphere is far smaller than the wavelength, and a value for a range is a mean over photon energy. The dip is the lowest clear local minimum from 390 to 750 nm, and its place is only rough.", "The lowest plasmon is taken as the first energy at which ε₁ rises through zero with an ε₂ under 2, or under 5 if that zero is sharp. The strongest peak of energy loss can lie far higher. Over 8 eV ε₁ often grazes zero, so the plasmon can be many eV wide, and another zero could have counted. Its energy hasn't been tested against measurement."], "structure": {"cell": {"a": 4.216, "c": 5.172}, "sites": [["Pd", "1a", 0, 0, 0], ["Pt", "1b", "1/3", "2/3", 0.3224], ["Al", "1a", 0, 0, 0.5152], ["Al", "1b", "1/3", "2/3", 0.808], ["Al", "1c", "2/3", "1/3", 0.1738]], "relaxed_in": "r²SCAN", "starting_structure": "a calculated one from the Open Quantum Materials Database"}, "values": {"unscreened_plasma_energy_of_free_electrons_eV": 5.59, "least_unscreened_plasma_energy_over_polarisations_eV": 4.47, "polarisation_of_plasmon_and_onset": "across c", "lowest_plasmon_eV": 17.34, "interband_onset_eV": null, "reflectance_percent": {"450 nm": 40, "550 nm": 53, "633 nm": 46, "650 nm": 45}, "permittivity_at_633_nm": {"ε1": 5.9, "ε2": 16}, "dip_in_reflectance": {"wavelength_nm": 400, "reflectance_percent": 38}, "interband_ε2": {"0.5 eV": 18, "0.75 eV": 14, "1 eV": 14, "1.25 eV": 11, "1.5 eV": 9.8, "2 eV": 16, "3 eV": 9.9, "5 eV": 8.3}, "colour_CIELAB": {"L*": 76, "a*": -7, "b*": 9, "C*": 12}, "sunlight_absorbed_by_an_opaque_piece_percent": 46, "daylight_through_a_10_nm_film_percent": 28, "width_of_hyperbolic_range_eV": 0.0, "absorption_of_a_small_sphere_in_water_um2_per_um3": {"400 to 700 nm": 18, "700 to 1350 nm": 8.9}, "mean_interband_ε2_from_800_to_2500_nm": 13}, "ground_state": {"method": "r²SCAN", "program": "dft", "energy_above_hull_meV_per_atom": 1, "magnetic_order": "none"}, "notes_on_the_results": {"notes": ["The free electrons' plasma energy is 5.59 eV (6.1 across c and 4.5 along c). The plasmon is given for light polarised across c, where the crystal conducts best. That polarisation's ε₁ first rises through zero at 1.72 eV, but with an ε₂ of 12 that is too damped to count as a plasmon. The lowest zero that is sharp, or has little loss, is the plasmon at 17.34 eV.", "Up to 8 eV, the mean ε₂ of the transitions between bands has local peaks of 18 at 2.1 eV and 14 at 3.6 eV. For light polarised across c, the ε₂ of the transitions between bands is already over 1 at 0.3 eV, the lowest energy that is looked at, so no onset is given. A clear window, in which it stays under 1 just above the plasmon, is looked for only where the plasmon lies under 5 eV.", "At 633 nm, depending on the polarisation, it reflects 45% across c and 48% along c, a contrast of 3 points.", "The absorption of a small sphere of it in water has no strong, clear peak between 0.5 and 5 eV, but rises to 62 μm² per μm³ by 5 eV. The sphere's plasmon needs ε₁ near −3.5 and a small ε₂.", "From 3.62 eV to 4.85 eV, ε₁ is negative for one polarisation and positive for another, and that is the widest of several such stretches. But to count as hyperbolic it has to be larger in size than ε₂ in both, and no such range is 0.05 eV wide. Within that stretch it comes nearest at 4.28 eV, where ε is 1.7 + 8.9i across c and −2.8 + 13i along c."]}, "run_times": {"this_property": ["r²SCAN single point with independent-particle optics (5 atoms, 900 k-points, 58 bands, k·p interpolation between the k-points): 47 s on 4 vCPUs (AMD EPYC)."]}}